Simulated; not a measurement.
{"material": "amorphous SiO₂/largely crystalline HfO₂ with an oxide layer of 75% Mg and 25% W", "family": "dipole layers between amorphous silica and largely crystalline hafnia", "design": {"dopant": "Mg", "codopant": "W", "share": 25}, "added_cations_1e14_per_cm2": {"Mg": 5.44, "W": 1.81}, "method": "Learned potentials made this structure. NEP89 quenched the two films, and PET-MAD relaxed them, and then, with every mass set to 25 u, melted the middle of the stack at 5000 K, held it at 3200 K for 4.5 ps, cooled it to 1400 K in 9 ps and then to 100 K, and relaxed it. r²SCAN at 500 eV (PAW, Γ point, dipole correction) then relaxed it for up to 12 steps, towards 0.12 eV/Å. Atoms tagged 0 stayed where the potentials put them, and those tagged 2 moved as one body. The undoped stacks' and crystalline oxides' values were calculated beforehand in the DFT code, with the same PAW files. A threshold shift is the vacuum step of a blank, which is the same stack with a layer of HfO₂, less this stack's.", "check_against_measurements": "This method missed its check: for six elements, differences between mean shifts were 0.32 V off, where 0.25 was allowed and predicting no change gives 0.44. That supports a large change's direction, and not its size. The other quantities are unchecked. No measured shift was compared for W.", "limits": "There is no silicon channel, gate metal or fixed charge, and the layer was put at the interface by hand. The potentials have no explicit long-range electrostatics. PET-MAD's energies favour large dipoles more than r²SCAN's do, so it probably exaggerates differences between layers. The slab's free faces can set its gap. The melt's height is fixed by an assumed volume for each oxide, which the added thickness mostly repeats.", "note": "This is one small glass. Its step scatters from glass to glass by 0.6 to 1.2 V, depending on the layer, so only the mean of many is a prediction. A state's shares are as the DFT code divides it among the atoms, and another division would give other shares.", "zero_of_the_shifts": "The blank only adds HfO₂ to HfO₂, which should shift nothing, yet its vacuum step lies 0.26 ± 0.05 V from that of the stack with no layer, for an unknown cause. So the zero of these shifts is unsure by about that much, and those from the blank were mostly more negative than the measured ones. This layer's mean shift is negative from the blank and positive from the stack with no layer, so the calculation doesn't show which way it moves a threshold.", "threshold_shift_of_all_cells_V": {"mean": -0.252, "standard_error": 0.067, "cells": 127, "mean_from_the_stack_with_no_layer": 0.016}, "r2SCAN": {"vacuum_step_hafnia_less_silica_eV": 0.273, "slab_gap_eV": 3.018, "highest_filled_state_shares": {"Si": 0.0, "O": 0.96, "Hf": 0.04, "Mg": 0.0, "W": 0.0}, "lowest_empty_state_shares": {"Si": 0.0, "O": 0.38, "Hf": 0.04, "Mg": 0.01, "W": 0.56}, "threshold_shift_V": -1.874, "largest_force_left_eV_per_angstrom": 0.081, "dopants": {"Mg": {"effective_coordination_number": 4.24, "oxygen_bond_angstrom": 2.025, "share_of_its_oxygens_on_Si": 0.45, "share_of_its_oxygens_on_Hf": 0.41}, "W": {"effective_coordination_number": 4.07, "oxygen_bond_angstrom": 1.805, "share_of_its_oxygens_on_Si": 0.0, "share_of_its_oxygens_on_Hf": 0.5}}, "Si_O_Si_bridges": 43, "oxygens_on_one_Si": 9, "O_O_bonds": 0}, "structure_from_the_learned_potentials": {"cell_angstrom": [10.5, 10.5, 29.0], "elements": "Si Si Si Si O Si O O O O O O O O Si O Si O O O O Si Si O Si O Si Si O Si O Si O O Si O O Si Si O Si O O O Si O Si O O O O O O O O Si O O O Si O O O O O O Si O O O Si O O O O Hf Hf Hf O O Hf O Hf O Hf O O Hf O O Hf Hf O O Hf Hf O O Hf Hf O O O O Hf O O Hf O Hf O O Hf O O O O O O O Hf O O O O Hf Hf O O O O O Hf Hf O O O O O O O O Hf Hf O Mg W O O O O O Mg W O Mg Mg O O O O Mg O Mg", "tags": "10110101010010101001100110010000001010010001110011011111001011010101111012222222211112211112212111111122111221212121221211121121221112221212222211111111111111111111", "positions_angstrom": [[3.722, 1.118, 13.5], [0.029, 0.477, 6.439], [6.158, 1.35, 11.484], [1.924, 0.748, 10.174], [0.359, 4.674, 5.8], [8.153, 3.538, 11.719], [9.82, 3.483, 7.822], [8.358, 9.077, 12.63], [0.684, 6.24, 8.009], [7.155, 7.594, 11.08], [0.181, 1.954, 5.787], [3.672, 9.9, 8.091], [10.394, 7.481, 10.18], [10.15, 7.222, 5.811], [4.772, 3.645, 9.745], [7.643, 7.976, 5.889], [10.336, 6.062, 9.376], [6.54, 6.491, 7.687], [8.519, 3.264, 5.519], [6.503, 10.349, 10.994], [2.466, 7.959, 9.816], [5.299, 6.483, 8.698], [2.772, 0.63, 7.49], [4.29, 5.105, 12.76], [7.614, 9.145, 11.224], [7.267, 3.893, 7.741], [9.726, 9.904, 8.96], [3.231, 3.976, 12.304], [4.418, 3.445, 8.19], [9.18, 8.419, 6.315], [9.658, 9.838, 5.639], [4.358, 3.107, 6.62], [4.987, 6.878, 5.608], [2.139, 1.494, 8.718], [0.219, 4.826, 12.044], [1.559, 10.446, 6.647], [1.25, 1.552, 11.309], [0.732, 6.16, 6.379], [6.57, 6.749, 6.098], [4.972, 7.968, 9.41], [3.713, 6.039, 6.271], [9.44, 8.628, 7.934], [3.912, 6.239, 7.875], [5.668, 2.414, 10.293], [3.685, 9.0, 9.456], [4.131, 0.212, 19.922], [8.556, 4.02, 8.696], [9.779, 0.637, 7.883], [4.958, 1.048, 12.492], [10.127, 6.09, 12.737], [2.232, 6.563, 5.878], [9.73, 3.467, 12.312], [5.412, 5.249, 9.828], [10.46, 10.412, 13.774], [8.337, 3.286, 10.097], [1.125, 8.407, 10.602], [7.074, 5.351, 5.448], [8.817, 5.601, 9.019], [7.444, 4.918, 12.116], [9.993, 3.36, 6.21], [0.449, 4.977, 10.418], [3.34, 2.722, 13.341], [3.708, 4.437, 5.923], [0.754, 9.892, 9.75], [3.584, 1.677, 6.531], [1.685, 4.389, 12.646], [7.146, 3.866, 6.116], [3.475, 3.686, 10.72], [3.231, 10.261, 10.473], [8.691, 9.794, 10.122], [1.297, 9.548, 13.549], [5.812, 2.971, 5.886], [10.165, 2.811, 18.498], [0.785, 6.785, 23.499], [7.788, 6.785, 23.492], [4.288, 0.166, 22.022], [6.037, 2.83, 23.122], [7.787, 0.168, 22.023], [6.037, 4.301, 21.729], [9.539, 6.83, 21.536], [9.536, 2.83, 23.129], [4.161, 0.752, 14.98], [1.901, 7.361, 16.34], [7.65, 0.135, 15.371], [2.363, 10.21, 19.049], [6.038, 6.829, 21.536], [9.538, 4.301, 21.738], [10.326, 4.767, 18.073], [4.464, 8.008, 19.264], [4.284, 5.491, 19.866], [5.895, 1.088, 19.336], [7.788, 5.416, 22.019], [7.783, 3.978, 23.549], [0.751, 5.689, 19.763], [0.788, 5.418, 22.025], [7.38, 6.465, 16.305], [2.662, 8.754, 17.594], [8.237, 7.47, 14.861], [0.552, 2.08, 16.641], [4.282, 4.494, 17.999], [1.301, 8.421, 19.748], [8.706, 5.307, 17.119], [2.534, 1.581, 21.539], [2.536, 9.554, 21.738], [9.363, 0.78, 19.09], [0.742, 0.466, 19.85], [4.836, 2.652, 18.59], [0.785, 0.168, 22.025], [6.039, 1.578, 21.539], [6.119, 6.76, 19.315], [2.533, 6.832, 21.541], [1.475, 8.545, 14.799], [4.287, 5.417, 22.02], [9.038, 2.711, 15.634], [4.289, 6.783, 23.495], [5.979, 5.37, 17.801], [9.536, 9.552, 21.733], [4.288, 3.976, 23.547], [3.65, 3.558, 16.329], [6.038, 9.55, 21.732], [4.246, 1.655, 16.677], [7.579, 1.758, 18.14], [2.91, 6.011, 17.664], [0.786, 1.536, 23.5], [9.314, 9.252, 18.859], [9.917, 7.576, 19.459], [2.537, 2.83, 23.125], [1.165, 2.284, 14.8], [7.786, 9.227, 23.549], [0.784, 9.228, 23.55], [7.61, 0.237, 19.995], [6.186, 2.387, 15.988], [2.706, 7.005, 19.426], [2.536, 8.08, 23.126], [4.288, 9.225, 23.549], [0.787, 3.978, 23.552], [6.616, 7.812, 17.594], [7.787, 1.535, 23.498], [5.871, 5.698, 15.041], [4.286, 1.534, 23.494], [2.537, 4.303, 21.736], [9.536, 1.581, 21.542], [6.037, 8.079, 23.122], [9.536, 8.079, 23.122], [7.396, 2.156, 12.194], [0.381, 1.764, 13.082], [7.785, 1.646, 16.28], [4.241, 7.789, 15.672], [5.275, 0.16, 17.625], [1.229, 8.661, 12.151], [2.685, 5.929, 14.838], [8.046, 6.386, 19.695], [8.464, 7.01, 12.843], [4.426, 6.53, 14.384], [9.686, 0.662, 17.072], [5.924, 6.13, 11.681], [4.842, 8.766, 17.36], [2.302, 1.129, 17.496], [2.514, 0.086, 13.218], [0.317, 6.986, 17.542], [0.973, 4.151, 16.648], [8.82, 9.404, 14.444], [4.937, 7.493, 13.001], [2.155, 3.98, 15.025]]}, "structure_after_r2SCAN": {"cell_angstrom": [10.5, 10.5, 29.0], "elements": "Si Si Si Si O Si O O O O O O O O Si O Si O O O O Si Si O Si O Si Si O Si O Si O O Si O O Si Si O Si O O O Si O Si O O O O O O O O Si O O O Si O O O O O O Si O O O Si O O O O Hf Hf Hf O O Hf O Hf O Hf O O Hf O O Hf Hf O O Hf Hf O O Hf Hf O O O O Hf O O Hf O Hf O O Hf O O O O O O O Hf O O O O Hf Hf O O O O O Hf Hf O O O O O O O O Hf Hf O Mg W O O O O O Mg W O Mg Mg O O O O Mg O Mg", "tags": "10110101010010101001100110010000001010010001110011011111001011010101111012222222211112211112212111111122111221212121221211121121221112221212222211111111111111111111", "positions_angstrom": [[3.785, 1.302, 13.495], [0.029, 0.477, 6.439], [6.197, 1.418, 11.467], [1.93, 0.778, 10.183], [0.359, 4.674, 5.8], [8.207, 3.579, 11.713], [9.82, 3.483, 7.822], [8.391, 9.199, 12.594], [0.684, 6.24, 8.009], [7.208, 7.66, 11.05], [0.181, 1.954, 5.787], [3.672, 9.9, 8.091], [10.4, 7.525, 10.166], [10.15, 7.222, 5.811], [4.804, 3.677, 9.731], [7.643, 7.976, 5.889], [10.331, 6.091, 9.375], [6.54, 6.491, 7.687], [8.519, 3.264, 5.519], [6.503, 10.412, 10.969], [2.466, 7.978, 9.827], [5.299, 6.483, 8.698], [2.772, 0.63, 7.49], [4.355, 5.307, 12.673], [7.618, 9.217, 11.208], [7.267, 3.893, 7.741], [9.726, 9.904, 8.96], [3.316, 4.147, 12.27], [4.418, 3.445, 8.19], [9.18, 8.419, 6.315], [9.658, 9.838, 5.639], [4.358, 3.107, 6.62], [4.987, 6.878, 5.608], [2.139, 1.494, 8.718], [0.268, 4.911, 12.03], [1.559, 10.446, 6.647], [1.263, 1.621, 11.289], [0.732, 6.16, 6.379], [6.57, 6.749, 6.098], [4.968, 7.971, 9.406], [3.713, 6.039, 6.271], [9.44, 8.628, 7.934], [3.912, 6.239, 7.875], [5.724, 2.464, 10.26], [3.687, 9.015, 9.468], [4.368, 0.596, 19.844], [8.556, 4.02, 8.696], [9.779, 0.637, 7.883], [4.971, 1.147, 12.439], [10.178, 6.192, 12.685], [2.232, 6.563, 5.878], [9.788, 3.554, 12.303], [5.458, 5.261, 9.805], [10.513, 10.594, 13.7], [8.391, 3.28, 10.095], [1.13, 8.451, 10.606], [7.074, 5.351, 5.448], [8.817, 5.601, 9.019], [7.494, 4.959, 12.062], [9.993, 3.36, 6.21], [0.477, 5.018, 10.398], [3.484, 2.919, 13.32], [3.708, 4.437, 5.923], [0.75, 9.918, 9.742], [3.584, 1.677, 6.531], [1.758, 4.525, 12.609], [7.146, 3.866, 6.116], [3.516, 3.756, 10.704], [3.23, 10.282, 10.468], [8.671, 9.848, 10.089], [1.356, 9.744, 13.5], [5.812, 2.971, 5.886], [10.393, 3.137, 18.435], [1.023, 7.208, 23.419], [8.026, 7.208, 23.412], [4.526, 0.589, 21.941], [6.275, 3.254, 23.042], [8.025, 0.591, 21.943], [6.275, 4.724, 21.649], [9.778, 7.253, 21.456], [9.774, 3.253, 23.048], [4.258, 0.954, 14.964], [2.077, 7.644, 16.303], [7.825, 0.361, 15.36], [2.606, 10.538, 18.999], [6.277, 7.252, 21.456], [9.776, 4.725, 21.658], [10.533, 5.086, 18.015], [4.678, 8.365, 19.176], [4.509, 5.854, 19.786], [6.128, 1.448, 19.26], [8.026, 5.839, 21.939], [8.021, 4.401, 23.469], [0.994, 6.046, 19.686], [1.026, 5.841, 21.944], [7.533, 6.676, 16.26], [2.854, 9.055, 17.526], [8.382, 7.666, 14.808], [0.818, 2.369, 16.625], [4.468, 4.811, 17.946], [1.51, 8.769, 19.676], [8.896, 5.554, 17.045], [2.772, 2.005, 21.459], [2.774, 9.977, 21.658], [9.588, 1.121, 19.008], [0.983, 0.825, 19.75], [5.079, 2.994, 18.499], [1.023, 0.591, 21.945], [6.277, 2.002, 21.459], [6.319, 7.096, 19.242], [2.772, 7.256, 21.461], [1.581, 8.77, 14.749], [4.525, 5.84, 21.94], [9.22, 2.956, 15.429], [4.527, 7.206, 23.414], [6.161, 5.677, 17.722], [9.774, 9.976, 21.653], [4.526, 4.399, 23.467], [3.847, 3.863, 16.272], [6.276, 9.974, 21.652], [4.499, 1.97, 16.593], [7.806, 2.11, 18.021], [3.09, 6.318, 17.602], [1.025, 1.959, 23.42], [9.522, 9.596, 18.785], [10.125, 7.927, 19.384], [2.775, 3.253, 23.045], [1.361, 2.512, 14.758], [8.024, 9.65, 23.469], [1.022, 9.651, 23.47], [7.85, 0.638, 19.919], [6.387, 2.664, 15.835], [2.913, 7.353, 19.359], [2.774, 8.504, 23.046], [4.526, 9.648, 23.468], [1.026, 4.402, 23.472], [6.823, 8.096, 17.502], [8.025, 1.959, 23.418], [6.015, 5.936, 14.942], [4.524, 1.957, 23.414], [2.775, 4.726, 21.656], [9.775, 2.005, 21.462], [6.276, 8.502, 23.042], [9.774, 8.503, 23.042], [7.442, 2.202, 12.189], [0.462, 1.944, 13.105], [7.994, 1.929, 16.169], [4.431, 8.079, 15.582], [5.514, 0.486, 17.554], [1.268, 8.801, 12.131], [2.836, 6.201, 14.772], [8.252, 6.712, 19.628], [8.55, 7.156, 12.85], [4.567, 6.796, 14.328], [9.918, 1.002, 16.985], [5.997, 6.198, 11.664], [5.058, 9.092, 17.268], [2.554, 1.454, 17.449], [2.572, 0.283, 13.193], [0.491, 7.297, 17.472], [1.154, 4.459, 16.568], [8.889, 9.592, 14.39], [5.067, 7.688, 12.896], [2.331, 4.247, 14.979]]}, "run_times": ["melt and quench of 2 cells with the learned potential PET-MAD, 64 runs (164 atoms): 1,999 to 5,488 s each on 4 vCPUs (AMD EPYC, Intel Xeon).", "r²SCAN relaxation, 128 runs (164 atoms): 104 to 896 s each on 16 vCPUs (AMD EPYC, Intel Xeon).", "HSE06 single point, 4 runs (164 atoms): 408 to 715 s each on 16 vCPUs (AMD EPYC, Intel Xeon)."]}